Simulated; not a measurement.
{"formula": "YAg3Ni4O12", "space_group": "Im-3", "property": "optical response and colour of a metal", "method": {"name": "r²SCAN+U (U = 2.4 eV on Ni)", "program": "dft", "known_error": "In our tests on 21 metals, its reflectance near 633 nm missed the measured one by 4 percentage points in the median, but by 19 to 28 in copper, TiN and AuAl₂, and in an earlier test by 38 in VN."}, "notes": ["The spectrum is that of independent particles, without local fields or spin–orbit coupling. The free electrons' damping isn't calculated, but taken as 0.1 eV. The transitions between bands are smeared by 0.1 eV, and their lifetimes, which would smooth peaks and dips, are left out.", "A reflectance is a flat surface's at normal incidence, and the colour is that of its mirror reflection in daylight. They and ε are means over polarisations. The film is free-standing and has that mean ε, and the sunlight is AM1.5G. The sphere is far smaller than the wavelength, and a value for a range is a mean over photon energy. The dip is the lowest clear local minimum from 390 to 750 nm, and its place is only rough.", "These are the figures of the magnetic order that is given, and can change much with that order. The plasma energy and colour can be far off if the moments are false.", "The lowest plasmon is taken as the first energy at which ε₁ rises through zero with an ε₂ under 2, or under 5 if that zero is sharp.", "The remaining notes are on the crystal's structure and ground state.", "r²SCAN+U can choose the wrong magnetic order, or give one to a crystal that really has none."], "caution": "The crystal's structure or ground state is in some doubt; see the notes after the results.", "structure": {"cell": {"a": 7.373}, "sites": [["Ag", "6b", 0, 0.5, 0.5], ["Y", "2a", 0, 0, 0], ["Ni", "8c", 0.25, 0.25, 0.25], ["O", "24g", 0, 0.1782, 0.2931]], "relaxed_in": "r²SCAN+U (U = 2.4 eV on Ni)", "starting_structure": "a calculated one from the Open Quantum Materials Database"}, "values": {"unscreened_plasma_energy_of_free_electrons_eV": 2.65, "lowest_plasmon_eV": null, "interband_onset_eV": null, "reflectance_percent": {"450 nm": 32, "550 nm": 30, "633 nm": 28, "650 nm": 28}, "permittivity_at_633_nm": {"ε1": 5.5, "ε2": 6.5}, "dip_in_reflectance": {"wavelength_nm": 660, "reflectance_percent": 28}, "interband_ε2": {"0.5 eV": 16, "0.75 eV": 16, "1 eV": 8.3, "1.25 eV": 7.3, "1.5 eV": 7.6, "2 eV": 6.7, "3 eV": 7.8, "5 eV": 3.2}, "colour_CIELAB": {"L*": 62, "a*": 0, "b*": -3, "C*": 3}, "sunlight_absorbed_by_an_opaque_piece_percent": 64, "daylight_through_a_10_nm_film_percent": 49, "absorption_of_a_small_sphere_in_water_um2_per_um3": {"400 to 700 nm": 15, "700 to 1350 nm": 11}, "mean_interband_ε2_from_800_to_2500_nm": 11}, "ground_state": {"method": "r²SCAN+U", "program": "dft", "energy_above_hull_meV_per_atom": 0, "magnetic_order": "ferromagnetic"}, "notes_on_the_results": {"notes": ["The mean ε₁ first rises through zero at 1.07 eV, but with an ε₂ of 8.2 that is too damped to count as a plasmon. The mean ε has no plasmon up to 24 eV.", "Up to 8 eV, the mean ε₂ of the transitions between bands has a local peak of 9.9 at 3.5 eV. It is already over 1 at 0.3 eV, the lowest energy that is looked at, so no onset is given.", "Between 0.5 and 5 eV, a small sphere of it in water absorbs with its most prominent peak at 4.41 eV, where its cross-section for each volume is 84 μm² per μm³ and ε is −1.1 + 4.2i. The sphere's plasmon needs ε₁ near −3.5 and a small ε₂.", "The remaining notes are on the crystal's structure and ground state.", "The Ni ions lie on a symmetry axis and, by a rough count from the net moment, may have their d level partly filled, and no run started from a Jahn–Teller distortion that alternates from ion to ion. So r²SCAN+U could have missed a gap that needs such a distortion, or an order of the orbitals or charges.", "The crystal comes out as a metal with its U, which suits insulators: a U favours moments, and an order of charges or orbitals that would open a gap can be missed."]}, "run_times": {"this_property": ["r²SCAN+U single point with independent-particle optics (20 atoms, 8×8×8 k-mesh, 202 bands, k·p interpolation between the k-points, spin-polarised): 77 s on 16 vCPUs (AMD EPYC)."]}}